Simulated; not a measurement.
{"formula": "V2P", "space_group": "P-62m", "property": "electric field gradients and quadrupole couplings", "method": {"name": "r²SCAN", "program": "dft", "known_error": "In our tests on 74 crystals, 83 quadrupole couplings of various elements lay typically 10% from the measured ones, and within 25% four times in five, though small ones can be far off."}, "notes": ["The gradients are for atoms at rest. Vzz is the tensor's principal value of largest size. A coupling is the size of eQVzz/h, for the isotope's tabulated quadrupole moment Q (Stone, IAEA, INDC(NDS)-0833, 2021). A site's number counts its element's sites in the structure's order."], "caution": "Some of these results are doubtful; see the notes after them.", "structure": {"cell": {"a": 6.382, "c": 3.18}, "sites": [["V", "3f", 0.4037, 0, 0], ["V", "3g", 0.7411, 0, 0.5], ["P", "1a", 0, 0, 0], ["P", "2d", "1/3", "2/3", 0.5]], "relaxed_in": "r²SCAN", "starting_structure": "a calculated one from the Alexandria database"}, "values": {"sites": {"V1": {"Vzz_1e21_V_per_m2": 3.33, "asymmetry": 0.7, "Vzz_axis": "at right angles to c", "isotope": "51V", "quadrupole_coupling_size_MHz": 4.19, "highest_NQR_line_MHz": 0.85}, "V2": {"Vzz_1e21_V_per_m2": -1.82, "asymmetry": 0.56, "Vzz_axis": "at right angles to c", "isotope": "51V", "quadrupole_coupling_size_MHz": 2.29, "highest_NQR_line_MHz": 0.474}, "P1": {"Vzz_1e21_V_per_m2": -2.75, "asymmetry": 0.0}, "P2": {"Vzz_1e21_V_per_m2": 1.85, "asymmetry": 0.0}}}, "ground_state": {"method": "r²SCAN", "program": "dft", "energy_above_hull_meV_per_atom": 25, "magnetic_order": "none"}, "notes_on_the_results": {"notes": ["By Löwdin's projections, V1's d orbitals hold 4.07 electrons, and dxy + dx²−y² − (dxz + dyz)/2 − dz² is +0.15, with z along the axis of Vzz; V2's d orbitals hold 4.19 electrons, and dxy + dx²−y² − (dxz + dyz)/2 − dz² is −0.10, with z along the axis of Vzz. These counts move charge from anions to cations, so they compare only between sites with like neighbours, and to about 0.03 electron. A positive imbalance makes Vzz more positive, but uneven p orbitals, which aren't counted, often outweigh it.", "At P1 and P2, a coarser mesh of k-points may change the gradient by up to a quarter, or by 0.04 × 10²¹ V/m² where it is small.", "The remaining notes are on the crystal's structure and ground state.", "The crystal lies 25 meV per atom above another structure of this formula, one from the Materials Project in space group Pnma."]}, "run_times": {"this_property": ["r²SCAN single point with electric field gradients (9 atoms, 4,394 k-points): 14 s on 16 vCPUs (AMD EPYC).", "r²SCAN single point with electric field gradients (9 atoms, 2,000 k-points): 70 s on 4 vCPUs (Intel Xeon).", "r²SCAN single point (9 atoms, 1,024 k-points): 55 s on 4 vCPUs (Intel Xeon).", "Together these used 12 vCPU-minutes."]}}